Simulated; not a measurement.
{"formula": "K2NaAgSe2", "space_group": "Ibam", "property": "spin–orbit splittings at the band edges", "method": {"name": "r²SCAN with spin–orbit coupling", "program": "dft", "known_error": "In our tests on 11 semiconductors with no atom heavier than tellurium, r²SCAN's split-off energies were typically 5% under the measured ones (in Carrier and Wei, arXiv:cond-mat/0403409), while its gaps are usually too narrow, and its spin splittings have had only one test against measurement (Sakano et al., arXiv:1205.3005)."}, "notes": ["The bands, and so the gap, were made self-consistent with spin–orbit coupling, with no atom moved.", "The crystal has an inversion, which with time reversal keeps every level twofold, so no band's spins are split.", "The remaining notes are on the crystal's structure and ground state.", "r²SCAN+rVV10 puts Cu's and Ag's filled d levels too high, so such a compound's gap is typically 0.6 to 1.1 eV too narrow, and can close."], "caution": "Some of these results are doubtful; see the notes after them.", "structure": {"cell": {"a": 6.501, "b": 15.217, "c": 6.459}, "sites": [["K", "8j", 0.2411, 0.3279, 0], ["Na", "4a", 0, 0, 0.25], ["Ag", "4b", 0.5, 0, 0.25], ["Se", "8j", 0.2425, 0.6095, 0]], "relaxed_in": "r²SCAN+rVV10", "starting_structure": "a calculated one from the Alexandria database"}, "values": {"r²SCAN_gap_without_the_coupling_eV": 1.74, "r²SCAN_gap_with_the_coupling_eV": 1.69, "valence_top_at": "Γ", "conduction_bottom_at": "Γ", "valence_spin_splitting_meV": 0, "valence_spin_splitting_coefficient_α_eV_Å": 0, "conduction_spin_splitting_meV": 0, "conduction_spin_splitting_coefficient_α_eV_Å": 0}, "ground_state": {"method": "r²SCAN+rVV10", "program": "dft", "energy_above_hull_meV_per_atom": 10, "magnetic_order": "none"}, "notes_on_the_results": {"notes": ["Without the coupling, the valence edge at Γ has three levels within 373 meV. With it, the second pair of levels there lies 142 meV lower than the first, and the third 462 meV lower. The closest fit to one threefold level has a split-off energy of 231 meV. That doesn't count as a value, since levels so far apart may be unrelated, and fit by chance.", "Without the coupling, the conduction edge isn't a threefold level that lies clear of the other bands, so it gets no split-off energy."]}, "run_times": {"this_property": ["r²SCAN single point, 2 runs (12 atoms): 10 s (32 k-points) and 22 s (120 k-points) on 4 vCPUs (Intel Xeon).", "r²SCAN single point with band energies, 2 runs (12 atoms, 32 k-points): 14 s (bands at 5 k-points) and 30 s (bands at 47 k-points) on 4 vCPUs (Intel Xeon).", "r²SCAN+SOC single point with band energies (12 atoms, 32 k-points, with a search for the band edges over many further k-points): 19 s on 16 vCPUs (Intel Xeon).", "Together these used 10 vCPU-minutes."]}}